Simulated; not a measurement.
{"formula": "C13H9N3O4Se", "space_group": "P-1", "property": "electric field gradients and quadrupole couplings", "method": {"name": "r²SCAN+rVV10", "program": "dft", "known_error": "In our tests on 74 crystals, 83 quadrupole couplings of various elements lay typically 10% from the measured ones, and within 25% four times in five, though small ones can be far off."}, "notes": ["The gradients are for atoms at rest. Vzz is the tensor's principal value of largest size. A coupling is the size of eQVzz/h, for the isotope's tabulated quadrupole moment Q (Stone, IAEA, INDC(NDS)-0833, 2021). A site's number counts its element's sites in the structure's order.", "Our tests had no ²H, and no ¹⁴N in a molecule. Where water or a CH₃, NH₃ or NH₄ group turns, a measured coupling is an average, and can be far smaller.", "The remaining notes are on the crystal's structure and ground state.", "In a crystal of molecules, the gap in r²SCAN+rVV10 was typically 35 to 45% narrower than by G₀W₀ in our tests."], "caution": "Some of these results are doubtful; see the notes after them.", "structure": {"cell": {"a": 6.56, "b": 6.749, "c": 14.837, "alpha": 97.04, "beta": 94.76, "gamma": 109.45}, "sites": [["C", "2i", 0.0068, 0.159, 0.1446], ["C", "2i", 0.0462, 0.3453, 0.739], ["C", "2i", 0.0386, 0.6658, 0.1784], ["C", "2i", 0.0571, 0.1711, 0.2406], ["C", "2i", 0.0877, 0.6805, 0.3423], ["C", "2i", 0.1723, 0.1881, 0.0917], ["C", "2i", 0.2613, 0.7076, 0.18], ["C", "2i", 0.2805, 0.2119, 0.2793], ["C", "2i", 0.3108, 0.721, 0.3422], ["C", "2i", 0.3906, 0.225, 0.1299], ["C", "2i", 0.3991, 0.7375, 0.2602], ["C", "2i", 0.446, 0.2348, 0.2217], ["C", "2i", 0.4589, 0.7424, 0.4269], ["H", "2i", 0.0643, 0.3594, 0.8859], ["H", "2i", 0.0177, 0.6673, 0.4058], ["H", "2i", 0.1595, 0.8714, 0.8847], ["H", "2i", 0.1382, 0.1827, 0.0186], ["H", "2i", 0.2186, 0.3778, 0.7378], ["H", "2i", 0.3901, 0.7449, 0.749], ["H", "2i", 0.4275, 0.2221, 0.7404], ["H", "2i", 0.4801, 0.7516, 0.5558], ["H", "2i", 0.514, 0.2449, 0.0841], ["O", "2i", 0.232, 0.7, 0.0237], ["O", "2i", 0.3506, 0.2444, 0.5744], ["O", "2i", 0.3662, 0.7432, 0.5027], ["O", "2i", 0.451, 0.2546, 0.9041], ["N", "2i", 0.0871, 0.8505, 0.6999], ["N", "2i", 0.3133, 0.2252, 0.3699], ["N", "2i", 0.3541, 0.7188, 0.094], ["Se", "2i", 0.0554, 0.1829, 0.4111]], "relaxed_in": "r²SCAN+rVV10", "starting_structure": "a measured one from the Crystallography Open Database"}, "values": {"sites": {"C1": {"Vzz_1e21_V_per_m2": 2.74, "asymmetry": 0.42}, "C2": {"Vzz_1e21_V_per_m2": 3.05, "asymmetry": 0.09}, "C3": {"Vzz_1e21_V_per_m2": 3.66, "asymmetry": 0.25}, "C4": {"Vzz_1e21_V_per_m2": 2.25, "asymmetry": 0.97}, "C5": {"Vzz_1e21_V_per_m2": 3.85, "asymmetry": 0.1}, "C6": {"Vzz_1e21_V_per_m2": 3.23, "asymmetry": 0.16}, "C7": {"Vzz_1e21_V_per_m2": -2.99, "asymmetry": 0.73}, "C8": {"Vzz_1e21_V_per_m2": 2.42, "asymmetry": 0.96}, "C9": {"Vzz_1e21_V_per_m2": 2.11, "asymmetry": 0.55}, "C10": {"Vzz_1e21_V_per_m2": 3.44, "asymmetry": 0.19}, "C11": {"Vzz_1e21_V_per_m2": 3.71, "asymmetry": 0.22}, "C12": {"Vzz_1e21_V_per_m2": 2.65, "asymmetry": 0.48}, "C13": {"Vzz_1e21_V_per_m2": 3.53, "asymmetry": 0.8}, "H1": {"Vzz_1e21_V_per_m2": 2.85, "asymmetry": 0.03, "isotope": "2H", "quadrupole_coupling_size_MHz": 0.197, "highest_NQR_line_MHz": 0.149}, "H2": {"Vzz_1e21_V_per_m2": 2.88, "asymmetry": 0.03, "isotope": "2H", "quadrupole_coupling_size_MHz": 0.199, "highest_NQR_line_MHz": 0.15}, "H3": {"Vzz_1e21_V_per_m2": 2.88, "asymmetry": 0.06, "isotope": "2H", "quadrupole_coupling_size_MHz": 0.199, "highest_NQR_line_MHz": 0.152}, "H4": {"Vzz_1e21_V_per_m2": 2.87, "asymmetry": 0.04, "isotope": "2H", "quadrupole_coupling_size_MHz": 0.198, "highest_NQR_line_MHz": 0.151}, "H5": {"Vzz_1e21_V_per_m2": 2.92, "asymmetry": 0.04, "isotope": "2H", "quadrupole_coupling_size_MHz": 0.202, "highest_NQR_line_MHz": 0.153}, "H6": {"Vzz_1e21_V_per_m2": 2.76, "asymmetry": 0.07, "isotope": "2H", "quadrupole_coupling_size_MHz": 0.191, "highest_NQR_line_MHz": 0.147}, "H7": {"Vzz_1e21_V_per_m2": 2.88, "asymmetry": 0.02, "isotope": "2H", "quadrupole_coupling_size_MHz": 0.199, "highest_NQR_line_MHz": 0.15}, "H8": {"Vzz_1e21_V_per_m2": 2.06, "asymmetry": 0.18, "isotope": "2H", "quadrupole_coupling_size_MHz": 0.142, "highest_NQR_line_MHz": 0.113}, "H9": {"Vzz_1e21_V_per_m2": 2.76, "asymmetry": 0.05, "isotope": "2H", "quadrupole_coupling_size_MHz": 0.191, "highest_NQR_line_MHz": 0.146}, "O1": {"Vzz_1e21_V_per_m2": -22.2, "asymmetry": 0.66, "isotope": "17O", "quadrupole_coupling_size_MHz": 13.7, "highest_NQR_line_MHz": 3.84}, "O2": {"Vzz_1e21_V_per_m2": -14.2, "asymmetry": 0.15, "isotope": "17O", "quadrupole_coupling_size_MHz": 8.76, "highest_NQR_line_MHz": 2.62}, "O3": {"Vzz_1e21_V_per_m2": 12.0, "asymmetry": 0.2, "isotope": "17O", "quadrupole_coupling_size_MHz": 7.46, "highest_NQR_line_MHz": 2.22}, "O4": {"Vzz_1e21_V_per_m2": -22.3, "asymmetry": 0.66, "isotope": "17O", "quadrupole_coupling_size_MHz": 13.8, "highest_NQR_line_MHz": 3.85}, "N1": {"Vzz_1e21_V_per_m2": -7.36, "asymmetry": 0.13, "Vzz_axis": "at 43° to its shortest bond (to C)", "isotope": "14N", "quadrupole_coupling_size_MHz": 3.64, "highest_NQR_line_MHz": 2.84}, "N2": {"Vzz_1e21_V_per_m2": -5.98, "asymmetry": 0.44, "Vzz_axis": "at 41° to its shortest bond (to C)", "isotope": "14N", "quadrupole_coupling_size_MHz": 2.96, "highest_NQR_line_MHz": 2.54}, "N3": {"Vzz_1e21_V_per_m2": -2.53, "asymmetry": 0.01, "Vzz_axis": "at 62° to its shortest bond (to O)", "isotope": "14N", "quadrupole_coupling_size_MHz": 1.25, "highest_NQR_line_MHz": 0.943}, "Se": {"Vzz_1e21_V_per_m2": 44.6, "asymmetry": 0.51}}}, "ground_state": {"method": "r²SCAN+rVV10", "program": "dft", "energy_above_hull_meV_per_atom": 359, "magnetic_order": "none"}, "notes_on_the_results": {"notes": ["By Löwdin's projections, N1's p orbital along the axis of Vzz holds 1.54 electrons, and the two across it 1.19 each on average; N2's p orbital along the axis of Vzz holds 1.49 electrons, and the two across it 1.23 each on average; N3's p orbital along the axis of Vzz holds 1.13 electrons, and the two across it 1.06 each on average. These counts move charge from anions to cations, so they compare only between sites with like neighbours, and to about 0.03 electron. In our tests such counts followed large changes of a gradient, but not always those of about 10%.", "Where the asymmetry is near 1, Vzz's sign and axis say little.", "The remaining notes are on the crystal's structure and ground state.", "Its volume ends 7% smaller than in the measured structure from which it began. The calculation leaves out thermal and zero-point expansion."]}, "run_times": {"this_property": ["r²SCAN+rVV10 single point with electric field gradients (60 atoms, 72 k-points): 35 s on 16 vCPUs (Intel Xeon).", "r²SCAN+rVV10 single point (60 atoms, 72 k-points): 30 s on 16 vCPUs (AMD EPYC).", "Together these used 17 vCPU-minutes."]}}